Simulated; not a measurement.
{"molecule": "Nb(NtBu)Cl3", "what": "How (tert-butylimido)trichloroniobium ionises, takes up an electron and breaks into ions, in the gas", "formula": "C4H9Cl3NNb", "ligands": {"NtBu": "tert-butylimido"}, "about": "Each species is calculated as one molecule in vacuum, in its lowest form found. Molecules are chosen to fill series, and some have never been made.", "series": ["The ions of M(NtBu)Cl3, in the gas", "The ions of Nb(NtBu)X3, in the gas", "The ions of Nb(NtBu)Clₙ, in the gas", "Ions by the loss of NtBu from M(NtBu)Cl3, in the gas", "Ions by the loss of NtBu from Nb(NtBu)X3, in the gas", "Ions by the loss of NtBu from Nb(NtBu)Clₙ, in the gas", "Ions by the loss of Cl from M(NtBu)Cl3, in the gas", "Ions by the loss of X from Nb(NtBu)X3, in the gas", "Ions by the loss of Cl from Nb(NtBu)Clₙ, in the gas"], "method": {"program": "PySCF 2.15.1, with density fitting. Our own code converges most of its orbitals, by direct minimisation, moves the atoms, and does some of its sums in a faster order.", "structures": "Relaxed in ωB97X-D3(BJ) and def2-TZVP (def2-SVP on C and H past 12 atoms), with core potentials beyond Kr, and with diffuse s and p functions for an anion. Differences of its forces gave the harmonic vibrations. Hirshfeld's charges and spins rest on spherical, spin-restricted Hartree–Fock atoms in their ground configurations, with fractional fillings.", "search": "A neutral's shapes, conformers and spins were searched with the learned potential OrbMol-v2, and then with DFT. Each ion was relaxed in its likely spins, first in def2-SVP, from the neutral's structure, from forms that the potential proposed and, with up to 8 atoms, from stretched and bent ones. It's the lowest form that any start reached, even if its bonds changed. Other isomers weren't searched for, and may lie lower.", "energies": "Differences of single points on those structures, with all electrons and scalar relativity (X2C), in x2c-TZVPPall with diffuse s, p and d functions (on H, x2c-TZVPall with a diffuse s). Each electronic state is the lowest found in ωB97X-D3(BJ), and the other methods start from it. Open shells are unrestricted, and so is a singlet where that was found to lower it. The main method is ωB97M-V, whose VV10 term is added after convergence, and B2GP-PLYP is a double hybrid. Each species has the spin that is lowest in ωB97M-V, unless all three other functionals put another lower. PBE0, and r²SCAN more so, tend to spread a hole or an extra electron too widely, which makes such ions too stable. An anion counts only if it holds its electron, in ωB97M-V and at its own structure, since the energy of one that doesn't depends on the basis.", "shared_terms": "Every method's value includes the same spin–orbit shift, from two-component X2C with Boettger's screening, in a split-valence basis, with 30% exact and 70% non-collinear Slater exchange, whose spin part is scaled where a transition metal's spin would otherwise change. In tests that scaling itself lowered a state by up to 0.14 eV (2% of an ionisation energy), and which states had it isn't recorded. The shift can also miss much of a degenerate level's lowering, which matters most in small radicals of heavy metals. Adiabatic values and thresholds are for 0 K, with the same unscaled zero-point energies. Vertical ones have none. An affinity is positive where the anion lies below the neutral.", "neutrals_whose_search_was_refined_in_PBE0-D3(BJ)_in_dft": ["Nb(NtBu)Cl3", "NbCl3", "Nb(NtBu)Cl2"]}, "checks_against_measurements": ["On 24 measured vertical ionisation energies of transition metals' compounds (d⁰ and d¹⁰ halides and oxides, metallocenes and two carbonyls), ωB97M-V is off by a mean of 0.22 eV (2.3%), which passes the limit of 5% that was set beforehand, as do its trends. It had no case like this one, so this counts as unchecked.", "On 23 measured adiabatic ionisation energies of transition metals' compounds (small oxides, carbonyls, Cp compounds and three monofluorides), ωB97M-V is off by a mean of 0.22 eV (2.9%), which passes the limit of 5% that was set beforehand, as do its trends. It had no case like this one, so this counts as unchecked.", "On 36 measured adiabatic electron affinities of transition metals' compounds (mostly oxides and carbonyls, with only two halides), ωB97M-V is off by a mean of 0.20 eV (9.8%), which passes the limit of 12% that was set beforehand, as do its trends. It had no case like this one, so this counts as unchecked.", "On 14 measured vertical detachment energies (two thirds of them of metal halides' closed-shell anions), ωB97M-V is off by a mean of 0.13 eV (2.7%), but that is too few to judge. It gave no value for 1 more. Its mean signed error is -2.0%, and its largest is 0.22 eV. Its differences between related molecules are 17% off, and 5 of the 5 that are clearly not zero have the right sign. The other methods' mean errors are PBE0-D3(BJ) 11.1% on 14, r²SCAN-D4 15.0% on 14, B2GP-PLYP-D3(BJ) 5.4% on 14, CCSD(T) 1.2% on 14.", "On 16 measured thresholds of dissociative ionisation (of halomethanes, three hydrides and three carbonyls), ωB97M-V is off by a mean of 0.25 eV (2.1%), which passes the limit of 3% that was set beforehand, as do its trends. It had no case like this one, so this counts as unchecked.", "Vertical affinities and the other thresholds have no check of their own."], "check_of_the_search": "120 of these molecules, of up to 25 atoms, were drawn at random and calculated again from other starts, with twice the search. Of 63 main-group ones, 59 kept their ionisation energies and adiabatic affinity within 0.05 eV (about 0.5% of an ionisation energy), and in 1 a value changed by over 0.2 eV or only one search found the ion. Of 57 with a transition metal, 54 kept their ionisation energies and adiabatic affinity within 0.05 eV (about 0.5% of an ionisation energy), and in none a value changed by over 0.2 eV or only one search found the ion.", "check_in_a_second_code": "Psi4 1.11 repeated ωB97M-V's single points for 56 small molecules drawn at random, from its own first guess and with no search for the electronic state. Of 99 adiabatic ionisation energies and affinities, 88 agree within 0.02 eV (about 0.2% of an ionisation energy, or 1% of an affinity), and 9 differ by over 0.1 eV. In 8 of those Psi4's total energies are the higher, as they would be if it stopped in a higher state. The median difference is 0.3 meV. ", "doubts": ["Some of these results are doubtful; see the notes after them."], "ionisation": {"vertical_ionisation_energy": {"eV": {"ωB97M-V": 9.92, "PBE0-D3(BJ)": 9.65, "r²SCAN-D4": 9.43, "B2GP-PLYP-D3(BJ)": 10.12}, "agreement": "They agree on its sign, and span 0.69 eV (7% of ωB97M-V's).", "of_which_eV": {"spin–orbit": -0.01}}, "adiabatic_ionisation_energy": {"eV": {"ωB97M-V": 9.38, "PBE0-D3(BJ)": 9.14, "r²SCAN-D4": 8.96, "B2GP-PLYP-D3(BJ)": 9.53}, "agreement": "They agree on its sign, and span 0.57 eV (6% of ωB97M-V's).", "of_which_eV": {"zero-point": -0.04, "spin–orbit": 0.0}}, "the_ion's_relaxation_from_the_neutral's_structure_in_ωB97M-V_eV": -0.51, "the_orbital_that_is_emptied_in_ωB97M-V": {"percent_on": {"N 2p": 46, "Cl 3p": 20, "Nb 4d": 15, "C 2p": 14}, "rms_radius_Å": 2.0, "without_that_electron_it_is_a": "doublet"}}, "attachment": {"vertical_electron_affinity": {"eV": {"ωB97M-V": 1.17, "PBE0-D3(BJ)": 1.07, "r²SCAN-D4": 0.91, "B2GP-PLYP-D3(BJ)": 0.84}, "agreement": "They agree on its sign, and span 0.33 eV (28% of ωB97M-V's).", "of_which_eV": {"spin–orbit": 0.01}}, "adiabatic_electron_affinity": {"eV": {"ωB97M-V": 1.78, "PBE0-D3(BJ)": 1.6, "r²SCAN-D4": 1.5, "B2GP-PLYP-D3(BJ)": 1.45}, "agreement": "They agree on its sign, and span 0.33 eV (19% of ωB97M-V's).", "of_which_eV": {"zero-point": 0.05, "spin–orbit": 0.0}}, "anion's_vertical_detachment_energy": {"eV": {"ωB97M-V": 2.25, "PBE0-D3(BJ)": 2.1, "r²SCAN-D4": 1.91, "B2GP-PLYP-D3(BJ)": 1.87}, "agreement": "They agree on its sign, and span 0.38 eV (17% of ωB97M-V's).", "of_which_eV": {"spin–orbit": 0.0}}, "the_ion's_relaxation_from_the_neutral's_structure_in_ωB97M-V_eV": -0.57, "the_extra_electron's_orbital_in_the_relaxed_anion_in_ωB97M-V": {"percent_on": {"Nb 4d": 71, "Cl 3p": 19, "beyond the free atoms' filled and partly filled shells": 6}, "rms_radius_Å": 1.6, "without_that_electron_it_is_a": "singlet"}}, "breaking": {"a_threshold_is": "The least energy that an electron has to bring, for two parts at rest in their lowest forms. An ion can appear later than that, since no barrier or rate of breaking is calculated, and attachment happens only at the molecule's resonances, which aren't calculated either. A negative threshold means that the step gives out energy. To break a bond into neutrals or an ion pair, an electron usually has to excite the molecule first, which can take several eV more than the energy given. Only the breaks that are listed were calculated, and another, such as one within a ligand or the loss of H2 or HX, may need less.", "breaks": [{"parts": [{"species": "NbCl3", "name": "niobium trichloride", "spins": {"NbCl3": "triplet", "NbCl3⁺": "doublet", "NbCl3⁻": "quartet"}, "in_ωB97M-V_eV": {"adiabatic ionisation energy": 8.1, "adiabatic electron affinity": 2.17}}, {"species": "NtBu", "name": "tert-butylnitrene", "spins": {"NtBu": "triplet", "NtBu⁺": "doublet", "NtBu⁻": "doublet"}, "in_ωB97M-V_eV": {"adiabatic ionisation energy, to NtBu⁺ (rearranged)": 6.0, "adiabatic electron affinity": 0.28}, "notes": ["NtBu⁺ has 1 stretched or broken C–C bond (2.60 Å) and 1 new C–N contact at a bonding distance (1.42 Å)."]}], "thresholds": [{"bond dissociation energy at 0 K": "Nb(NtBu)Cl3 → NbCl3 + NtBu", "eV": {"ωB97M-V": 5.45, "PBE0-D3(BJ)": 5.49, "r²SCAN-D4": 5.57, "B2GP-PLYP-D3(BJ)": 6.13}, "agreement": "They agree on its sign, and span 0.68 eV (12% of ωB97M-V's).", "of_which_eV": {"zero-point": -0.13, "spin–orbit": -0.01}}, {"dissociative ionisation": "e⁻ + Nb(NtBu)Cl3 → NbCl3⁺ + NtBu + 2 e⁻", "eV": {"ωB97M-V": 13.56, "PBE0-D3(BJ)": 13.5, "r²SCAN-D4": 13.44, "B2GP-PLYP-D3(BJ)": 14.04}, "agreement": "They agree on its sign, and span 0.60 eV (4% of ωB97M-V's).", "of_which_eV": {"zero-point": -0.11, "spin–orbit": 0.0}, "dissociation_energy_of_Nb(NtBu)Cl3⁺_into_these_in_ωB97M-V_eV": 4.18}, {"dissociative ionisation": "e⁻ + Nb(NtBu)Cl3 → NbCl3 + NtBu⁺ (rearranged) + 2 e⁻", "eV": {"ωB97M-V": 11.46, "PBE0-D3(BJ)": 11.41, "r²SCAN-D4": 11.47, "B2GP-PLYP-D3(BJ)": 12.14}, "agreement": "They agree on its sign, and span 0.73 eV (6% of ωB97M-V's).", "of_which_eV": {"zero-point": -0.13, "spin–orbit": -0.01}, "dissociation_energy_of_Nb(NtBu)Cl3⁺_into_these_in_ωB97M-V_eV": 2.08}, {"dissociative attachment": "e⁻ + Nb(NtBu)Cl3 → NbCl3⁻ + NtBu", "eV": {"ωB97M-V": 3.29, "PBE0-D3(BJ)": 3.38, "r²SCAN-D4": 3.56, "B2GP-PLYP-D3(BJ)": 4.08}, "agreement": "They agree on its sign, and span 0.79 eV (24% of ωB97M-V's).", "of_which_eV": {"zero-point": -0.15, "spin–orbit": 0.0}, "dissociation_energy_of_Nb(NtBu)Cl3⁻_into_these_in_ωB97M-V_eV": 5.07}, {"dissociative attachment": "e⁻ + Nb(NtBu)Cl3 → NbCl3 + NtBu⁻", "eV": {"ωB97M-V": 5.18, "PBE0-D3(BJ)": 5.29, "r²SCAN-D4": 5.29, "B2GP-PLYP-D3(BJ)": 5.89}, "agreement": "They agree on its sign, and span 0.71 eV (14% of ωB97M-V's).", "of_which_eV": {"zero-point": -0.22, "spin–orbit": -0.01}, "dissociation_energy_of_Nb(NtBu)Cl3⁻_into_these_in_ωB97M-V_eV": 6.96}, {"ion pair": "e⁻ + Nb(NtBu)Cl3 → NbCl3⁻ + NtBu⁺ (rearranged) + e⁻", "eV": {"ωB97M-V": 9.29, "PBE0-D3(BJ)": 9.3, "r²SCAN-D4": 9.46, "B2GP-PLYP-D3(BJ)": 10.09}, "agreement": "They agree on its sign, and span 0.80 eV (9% of ωB97M-V's).", "of_which_eV": {"zero-point": -0.15, "spin–orbit": 0.0}}]}, {"parts": [{"species": "Nb(NtBu)Cl2", "name": "(tert-butylimido)dichloroniobium", "spins": {"Nb(NtBu)Cl2": "doublet", "Nb(NtBu)Cl2⁺": "singlet", "Nb(NtBu)Cl2⁻": "triplet"}, "in_ωB97M-V_eV": {"adiabatic ionisation energy": 7.66, "adiabatic electron affinity": 1.7}}, {"species": "Cl", "name": "chlorine atom", "spins": {"Cl": "doublet", "Cl⁺": "triplet", "Cl⁻": "singlet"}, "in_ωB97M-V_eV": {"adiabatic ionisation energy": 12.99, "adiabatic electron affinity": 3.59}}], "thresholds": [{"bond dissociation energy at 0 K": "Nb(NtBu)Cl3 → Nb(NtBu)Cl2 + Cl", "eV": {"ωB97M-V": 4.51, "PBE0-D3(BJ)": 4.57, "r²SCAN-D4": 4.67, "B2GP-PLYP-D3(BJ)": 4.7}, "agreement": "They agree on its sign, and span 0.19 eV (4% of ωB97M-V's).", "of_which_eV": {"zero-point": -0.05, "spin–orbit": -0.04}}, {"dissociative ionisation": "e⁻ + Nb(NtBu)Cl3 → Nb(NtBu)Cl2⁺ + Cl + 2 e⁻", "eV": {"ωB97M-V": 12.17, "PBE0-D3(BJ)": 12.1, "r²SCAN-D4": 12.15, "B2GP-PLYP-D3(BJ)": 12.12}, "agreement": "They agree on its sign, and span 0.07 eV (1% of ωB97M-V's).", "of_which_eV": {"zero-point": -0.03, "spin–orbit": -0.04}, "dissociation_energy_of_Nb(NtBu)Cl3⁺_into_these_in_ωB97M-V_eV": 2.79}, {"dissociative ionisation": "e⁻ + Nb(NtBu)Cl3 → Nb(NtBu)Cl2 + Cl⁺ + 2 e⁻", "eV": {"ωB97M-V": 17.5, "PBE0-D3(BJ)": 17.54, "r²SCAN-D4": 17.7, "B2GP-PLYP-D3(BJ)": 17.59}, "agreement": "They agree on its sign, and span 0.20 eV (1% of ωB97M-V's).", "of_which_eV": {"zero-point": -0.05, "spin–orbit": -0.01}, "dissociation_energy_of_Nb(NtBu)Cl3⁺_into_these_in_ωB97M-V_eV": 8.12}, {"dissociative attachment": "e⁻ + Nb(NtBu)Cl3 → Nb(NtBu)Cl2⁻ + Cl", "eV": {"ωB97M-V": 2.82, "PBE0-D3(BJ)": 2.93, "r²SCAN-D4": 3.1, "B2GP-PLYP-D3(BJ)": 3.22}, "agreement": "They agree on its sign, and span 0.40 eV (14% of ωB97M-V's).", "of_which_eV": {"zero-point": -0.1, "spin–orbit": -0.04}, "dissociation_energy_of_Nb(NtBu)Cl3⁻_into_these_in_ωB97M-V_eV": 4.6}, {"dissociative attachment": "e⁻ + Nb(NtBu)Cl3 → Nb(NtBu)Cl2 + Cl⁻", "eV": {"ωB97M-V": 0.93, "PBE0-D3(BJ)": 1.05, "r²SCAN-D4": 1.1, "B2GP-PLYP-D3(BJ)": 1.19}, "agreement": "They agree on its sign, and span 0.26 eV (28% of ωB97M-V's).", "of_which_eV": {"zero-point": -0.05, "spin–orbit": 0.0}, "dissociation_energy_of_Nb(NtBu)Cl3⁻_into_these_in_ωB97M-V_eV": 2.71}, {"ion pair": "e⁻ + Nb(NtBu)Cl3 → Nb(NtBu)Cl2⁺ + Cl⁻ + e⁻", "eV": {"ωB97M-V": 8.59, "PBE0-D3(BJ)": 8.58, "r²SCAN-D4": 8.58, "B2GP-PLYP-D3(BJ)": 8.61}, "agreement": "They agree on its sign, and span 0.03 eV (0% of ωB97M-V's).", "of_which_eV": {"zero-point": -0.03, "spin–orbit": 0.0}}]}], "notes": ["In ωB97M-V the lowest dissociative ionisation here is e⁻ + Nb(NtBu)Cl3 → NbCl3 + NtBu⁺ (rearranged) + 2 e⁻, at 11.46 eV. Another is lower in B2GP-PLYP-D3(BJ).", "Of the thresholds given, the lowest whose ion keeps its own bonds is e⁻ + Nb(NtBu)Cl3 → Nb(NtBu)Cl2⁺ + Cl + 2 e⁻, at 12.17 eV.", "In ωB97M-V the lowest dissociative attachment here is e⁻ + Nb(NtBu)Cl3 → Nb(NtBu)Cl2 + Cl⁻, at 0.93 eV. It's the lowest in the other methods too."]}, "structures": [{"species": "Nb(NtBu)Cl3", "spin": "singlet", "in_ωB97X-D3(BJ)": {"parts": [{"part": "Nb", "count": 1, "Hirshfeld_charge_e": 0.72}, {"part": "NtBu", "count": 1, "distances_Å": {"Nb–N": 1.708}, "Hirshfeld_charge_e": -0.12}, {"part": "Cl", "count": 3, "distances_Å": {"Nb–Cl": 2.291}, "Hirshfeld_charge_e": -0.2}], "angles_degrees": {"Cl–Nb–Cl": [113], "Cl–Nb–N": [106]}, "zero_point_energy_eV": 3.581, "atoms_Å": "Nb 0.000 0.000 0.000; C 0.771 3.824 -0.209; C -0.452 3.044 -0.708; C -1.731 3.513 -0.004; C -0.590 3.152 -2.232; N -0.250 1.646 -0.380; H 0.656 4.895 -0.440; H 0.884 3.710 0.879; H 1.688 3.457 -0.694; H -2.596 2.922 -0.340; H -1.921 4.574 -0.231; H -1.636 3.399 1.087; H 0.317 2.777 -2.730; H -1.449 2.561 -2.585; H -0.743 4.202 -2.525; Cl 0.033 -1.108 -2.005; Cl -1.765 -0.620 1.323; Cl 2.010 -0.091 1.097"}}, {"species": "Nb(NtBu)Cl3⁺", "spin": "doublet", "⟨S²⟩_in_ωB97M-V": 0.76, "starts_relaxed": {"by the learned potential": 24, "by DFT": 3}, "in_ωB97X-D3(BJ)": {"parts": [{"part": "Nb", "count": 1, "Hirshfeld_charge_e": 0.84, "Hirshfeld_spin": 0.09}, {"part": "NtBu", "count": 1, "distances_Å": {"Nb–N": 1.825}, "Hirshfeld_charge_e": 0.29, "Hirshfeld_spin": 0.81}, {"part": "Cl", "count": 2, "distances_Å": {"Nb–Cl": 2.225}, "Hirshfeld_charge_e": -0.05, "Hirshfeld_spin": 0.02}, {"part": "Cl", "count": 1, "distances_Å": {"Nb–Cl": 2.214}, "Hirshfeld_charge_e": -0.02, "Hirshfeld_spin": 0.08}], "angles_degrees": {"Cl–Nb–Cl": [109, 113, 115], "Cl–Nb–N": [106, 107]}, "zero_point_energy_eV": 3.54, "atoms_Å": "Nb 0.000 0.000 0.000; C 0.722 3.957 -0.507; C 0.629 3.066 0.740; C 2.084 2.838 1.342; C -0.298 3.621 1.830; N 0.282 1.758 0.400; H 1.396 3.521 -1.258; H 1.106 4.947 -0.218; H -0.276 4.088 -0.951; H 2.045 2.186 2.225; H 2.763 2.427 0.584; H 2.425 3.842 1.638; H 0.067 4.608 2.149; H -1.317 3.741 1.433; H -0.329 2.955 2.703; Cl 0.439 -1.149 1.854; Cl 1.490 -0.551 -1.561; Cl -2.095 -0.140 -0.703"}}, {"species": "Nb(NtBu)Cl3⁻", "spin": "doublet", "⟨S²⟩_in_ωB97M-V": 0.76, "starts_relaxed": {"by the learned potential": 24, "by DFT": 3}, "in_ωB97X-D3(BJ)": {"parts": [{"part": "Nb", "count": 1, "Hirshfeld_charge_e": 0.54, "Hirshfeld_spin": 0.84}, {"part": "NtBu", "count": 1, "distances_Å": {"Nb–N": 1.75}, "Hirshfeld_charge_e": -0.4, "Hirshfeld_spin": -0.02}, {"part": "Cl", "count": 2, "distances_Å": {"Nb–Cl": 2.407}, "Hirshfeld_charge_e": -0.39, "Hirshfeld_spin": 0.08}, {"part": "Cl", "count": 1, "distances_Å": {"Nb–Cl": 2.398}, "Hirshfeld_charge_e": -0.36, "Hirshfeld_spin": 0.03}], "angles_degrees": {"Cl–Nb–Cl": [95, 115], "Cl–Nb–N": [106, 107, 116]}, "zero_point_energy_eV": 3.531, "atoms_Å": "Nb 0.000 0.000 0.000; C 0.803 3.783 -0.134; C -0.440 3.059 -0.675; C -1.716 3.718 -0.127; C -0.444 3.094 -2.211; N -0.393 1.687 -0.245; H 0.825 4.837 -0.461; H 0.810 3.752 0.967; H 1.715 3.277 -0.488; H -2.606 3.189 -0.503; H -1.780 4.777 -0.432; H -1.728 3.664 0.973; H 0.463 2.608 -2.602; H -1.312 2.538 -2.600; H -0.487 4.132 -2.587; Cl 0.009 -1.061 -2.160; Cl -1.267 -1.133 1.691; Cl 2.388 -0.111 0.277"}}], "notes_on_the_results": {"doubts": ["The double hybrid lies 0.66 eV outside the other functionals' range for e⁻ + Nb(NtBu)Cl3 → NbCl3 + NtBu⁺ (rearranged) + 2 e⁻ (and over 0.6 eV for 2 more thresholds). Either side may be wrong, as where one determinant describes a species badly.", "The singlet of Nb(NtBu)Cl2⁻ lies too close to its triplet to be sure of its spin."]}, "run_times": ["ωB97X-D3(BJ) relaxations of a neutral species, with its vibrations, and its single points in four functionals and with spin–orbit coupling, and its ions at that structure, its Hartree–Fock orbitals and its dipole in small fields, in PySCF, 2 runs (17 to 18 atoms): 2,633 to 2,646 s each on 8 vCPUs (AMD EPYC).", "search over the ions' shapes, conformers and spins, with the learned potential OrbMol-v2, 4 runs (4 to 18 atoms): 23 to 147 s each on 4 vCPUs (AMD EPYC).", "ωB97X-D3(BJ) relaxations of a cation, with its vibrations, and its single points in four functionals and with spin–orbit coupling, in PySCF, 2 runs (17 to 18 atoms): 1,368 to 3,173 s each on 8 vCPUs (AMD EPYC).", "ωB97X-D3(BJ) relaxations of an anion, with its vibrations, and its single points in four functionals and with spin–orbit coupling, in PySCF, 2 runs (17 to 18 atoms): 1,682 to 3,946 s each on 8 vCPUs (AMD EPYC).", "ωB97X-D3(BJ) relaxations of a neutral species, with its vibrations, and its single points in four functionals and with spin–orbit coupling, and its ions at that structure, its Hartree–Fock orbitals and its dipole in small fields, in PySCF, 3 runs (1 to 14 atoms): 20 to 799 s each on 4 vCPUs (AMD EPYC).", "ωB97X-D3(BJ) relaxations of a cation, with its vibrations, and its single points in four functionals and with spin–orbit coupling, in PySCF, 3 runs (1 to 14 atoms): 14 to 588 s each on 4 vCPUs (AMD EPYC).", "ωB97X-D3(BJ) relaxations of an anion, with its vibrations, and its single points in four functionals and with spin–orbit coupling, in PySCF, 3 runs (1 to 14 atoms): 13 to 835 s each on 4 vCPUs (AMD EPYC).", "search over shapes, conformers and spins, with the learned potential OrbMol-v2 (14 atoms): 24 s on 4 vCPUs (AMD EPYC)."]}